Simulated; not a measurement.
{"formula": "PdAu4Al", "space_group": "Amm2", "property": "relaxed structure and formation energy", "method": {"name": "r²SCAN", "program": "our DFT code", "known_error": "On alloys and other crystals with few anions or none in our tests, it missed measured formation enthalpies by 0.05 eV per atom and volumes by 1.5% on average. Its competing phases and elements may have used any of our builds. Put on one zero, their energies agreed within 0.13 meV per atom in nine of ten, but about one magnetic run in fifty ended in another state."}, "notes": ["A learned potential took the relaxation's first steps, and DFT finished it. No distortion of lower symmetry was looked for, except any that an order of spins or orbitals brings, so the crystal may be unstable against one.", "The values with spin–orbit coupling rest on a further run, with no atom moved. All the others leave it out. In our tests on six compounds, our DFT code and VASP differed by 0.01 eV per atom on average in the coupling's effect on the formation energy.", "The hull is built from a list of measured and predicted phases of these elements, in the same method. Most of those were relaxed by a learned potential and then loosely by DFT, which in a few left the potential's cell as it was.", "In our tests the cohesive energies of 22 transition metals missed by 0.4 eV per atom on average, and a compound carries its elements' errors in proportion.", "The states at the Fermi level are averaged over about 0.1 eV.", "A label such as Au1 counts that element's sites, in the structure's order.", "The formation energy is relative to fcc Pd (ferromagnetic in r²SCAN, unlike the real metal; the moments lower that metal by about 10 meV per Pd atom), fcc Au and fcc Al.", "Our list of phases has no other structure of this formula, so none was compared."], "structure": {"cell": {"a": 4.148, "b": 4.004, "c": 11.918}, "sites": [["Pd", "2a", 0, 0, 0], ["Au", "2a", 0, 0, 0.3271], ["Au", "2a", 0, 0, 0.6603], ["Au", "2b", 0.5, 0, 0.4989], ["Au", "2b", 0.5, 0, 0.8205], ["Al", "2b", 0.5, 0, 0.15]], "relaxed_in": "r²SCAN", "before_relaxation": {"source": "a calculated one from the Alexandria database", "space_group": "Amm2", "cell": {"a": 4.207, "b": 3.947, "c": 12.267}, "sites": [["Pd", "2a", 0, 0, 0], ["Au", "2a", 0, 0, 0.3308], ["Au", "2a", 0, 0, 0.6623], ["Au", "2b", 0.5, 0, 0.5013], ["Au", "2b", 0.5, 0, 0.8201], ["Al", "2b", 0.5, 0, 0.1503]]}}, "values": {"formation_energy_eV_per_atom": -0.25, "energy_above_hull_meV_per_atom": 61, "cohesive_energy_eV_per_atom": 3.81, "band_gap_eV": 0.0, "states_at_fermi_level_per_eV_per_atom": 0.35, "unenhanced_sommerfeld_coefficient_mJ_per_K2_per_mol_of_atoms": 0.83, "density_g_per_cm3": 15.46, "volume_Å3_per_atom": 16.49, "magnetic_order": "none", "formation_energy_with_spin_orbit_eV_per_atom": -0.262, "band_gap_with_spin_orbit_eV": 0.0, "states_at_fermi_level_with_spin_orbit_per_eV_per_atom": 0.36, "dimensions_of_bonding": 3, "is_polar": true, "nearest_neighbours_Å": {"Au–Al": 2.69, "Pd–Al": 2.74, "Pd–Au": 2.77, "Au–Au": 2.82}, "neighbours": {"Pd": "2 Al at 2.74 Å and 10 Au at 2.77 to 2.98 Å [cuboctahedron]", "Au1": "8 Au (2 at 2.82, 4 at 2.88 and 2 at 2.91 Å), 2 Pd at 2.87 Å and 2 Al at 2.96 Å [cuboctahedron]", "Au2": "2 Pd at 2.77 Å, 6 Au (4 at 2.82 and 2 at 2.83 Å) and 4 Al at 2.89 Å [cuboctahedron]", "Au3": "2 Al at 2.69 Å, 6 Au (2 at 2.83, 2 at 2.91 and 2 at 2.92 Å) and 4 Pd at 2.88 Å [cuboctahedron]", "Au4": "8 Au (2 at 2.82, 4 at 2.88 and 2 at 2.92 Å), 2 Al at 2.85 Å and 2 Pd at 2.98 Å [cuboctahedron]", "Al": "10 Au at 2.69 to 2.96 Å and 2 Pd at 2.74 Å [cuboctahedron]"}, "lowest_mixture_of_other_formulas": [{"formula": "PdAuAl", "space_group": "P-62m", "share_of_atoms": 0.5, "formation_energy_eV_per_atom": -0.622, "structure_is_by_analogy": true}, {"formula": "Au", "share_of_atoms": 0.5}], "energy_above_that_mixture_meV_per_atom": 61}, "notes_on_the_results": {"notes": ["No lower state came from starting with parallel or opposed spins."]}, "run_times": {"relaxation_and_ground_state": ["The learned potential PET-MAD, first guess at the structure, which DFT may not use (6 atoms): 14 s on 4 vCPUs (Intel Xeon).", "Our DFT code, r²SCAN single point, 11 runs: from 13 s (6 atoms, 120 k-points, spin-polarised) to 68 s (12 atoms, 162 k-points, spin-polarised, light settings) on 4 vCPUs (Intel Xeon), summing to 5.8 min.", "Our DFT code, r²SCAN single point, 2 runs (12 atoms, spin-polarised, light settings): 24 s (200 k-points) and 30 s (270 k-points) on 16 vCPUs (Intel Xeon).", "Our DFT code, r²SCAN relaxation (6 atoms, 378 k-points, 10 steps): 69 s on 4 vCPUs (Intel Xeon).", "Our DFT code, r²SCAN relaxation (6 atoms, 864 k-points, 7 steps): 21 s on 16 vCPUs (Intel Xeon).", "Our DFT code, r²SCAN single point with band energies (6 atoms, 480 k-points, bands at 358 k-points): 26 s on 16 vCPUs (Intel Xeon).", "Our DFT code, r²SCAN single point with density of states (6 atoms, 300 k-points, 2,400-point k-mesh for the density of states): 25 s on 16 vCPUs (Intel Xeon).", "Our DFT code, r²SCAN+SOC single point with density of states (6 atoms, 300 k-points, 2,400-point k-mesh for the density of states): 47 s on 16 vCPUs (Intel Xeon).", "Together these used 75 vCPU-minutes."]}}